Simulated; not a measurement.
{"formula": "Ba2AgZn", "space_group": "P4/mmm", "property": "plasma frequency and Fermi velocity", "method": {"name": "r²SCAN", "program": "The DFT code and BoltzTraP2 26.3.1", "known_error": "In our tests on 28 metals, its plasma frequencies missed the measured ones by 13% in the median and were mostly too high, most of all in the magnets Fe and FeSn, at 1.7 and 2.6 times the measured."}, "notes": ["BoltzTraP2 interpolated the bands from 150 irreducible k-points. The sums over the Fermi surface are at 300 K, without spin–orbit coupling. The plasma frequency is Drude's, unscreened. All electrons are taken to have one mean free path λ, which isn't calculated. Correlations that make electrons heavier are left out."], "caution": "The crystal's structure or ground state is in some doubt; see the notes after the results.", "structure": {"cell": {"a": 5.782, "c": 4.064}, "sites": [["Ba", "2e", 0, 0.5, 0.5], ["Ag", "1a", 0, 0, 0], ["Zn", "1c", 0.5, 0.5, 0]], "relaxed_in": "r²SCAN", "starting_structure": "a calculated one from the Alexandria database"}, "values": {"plasma_frequency_eV": 4.73, "rms_fermi_velocity_1e5_m_per_s": 5.51, "resistivity_times_mean_free_path_1e-16_ohm_m2": 12.7, "lowest_plasma_frequency_eV": 4.67, "highest_plasma_frequency_eV": 4.76, "resistivity_times_mean_free_path_along_best_axis_1e-16_ohm_m2": 12.5, "resistivity_times_mean_free_path_along_worst_axis_1e-16_ohm_m2": 13.1}, "ground_state": {"method": "r²SCAN", "program": "dft", "energy_above_hull_meV_per_atom": 43, "magnetic_order": "none"}, "notes_on_the_results": {"notes": ["The plasma frequency is 4.76 eV in the ab plane and 4.67 along c, with a root mean square of 4.73. On their own k-mesh, these sums have 0.96 states per eV and atom at the Fermi level.", "The resistivity times λ is 12.5 × 10⁻¹⁶ Ω m² in the ab plane and 13.1 along c, with a harmonic mean of 12.7.", "The remaining notes are on the crystal's structure and ground state.", "Another structure of this formula, one from OQMD in space group Amm2, lies 22 meV per atom below the crystal."]}, "run_times": {"this_property": ["r²SCAN single point with band energies, 3 runs (4 atoms, 320 k-points): from 15 s (bands at 69 k-points) to 25 s (bands at 320 k-points) on 4 vCPUs (Intel Xeon), summing to 56 s.", "BoltzTraP2, band interpolation and Boltzmann transport, 2 runs (4 atoms, 4 bands): 5 s (69 irreducible k-points) and 5 s (150 irreducible k-points) on 4 vCPUs (AMD EPYC).", "Together these used 4.4 vCPU-minutes."]}}